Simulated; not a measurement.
{"formula": "Li2CoCrO4", "space_group": "P2/m", "property": "altermagnetism and spin splitting", "method": {"name": "r²SCAN+U (U = 2.3 eV on Co and 1 eV on Cr)", "program": "dft", "known_error": "Its classing of a given order agreed with a second analysis for all 137 antiferromagnets in our tests, so it is as sure as the calculated order and structure."}, "notes": ["These values belong to the calculated collinear order, which may well not be the real one, and another order would have others.", "The remaining notes are on the crystal's structure and ground state.", "In our tests on oxides, the gap in r²SCAN with a U missed measured ones by 0.5 eV on average, and was about as often too wide as too narrow.", "r²SCAN+U can choose the wrong magnetic order, or give one to a crystal that really has none."], "structure": {"cell": {"a": 4.949, "b": 2.85, "c": 5.021, "beta": 109.24}, "sites": [["Li", "1a", 0, 0, 0], ["Li", "1e", 0.5, 0.5, 0], ["Co", "1f", 0, 0.5, 0.5], ["Cr", "1g", 0.5, 0, 0.5], ["O", "2m", 0.234, 0, 0.721], ["O", "2n", 0.2509, 0.5, 0.2734]], "relaxed_in": "r²SCAN+U (U = 2.3 eV on Co and 1 eV on Cr)", "starting_structure": "a calculated one from the Alexandria database"}, "values": {"is_altermagnet": false, "largest_spin_moment_within_a_sphere_μB": 2.39}, "ground_state": {"method": "r²SCAN+U", "program": "dft", "energy_above_hull_meV_per_atom": 11, "magnetic_order": "antiferromagnetic"}, "notes_on_the_results": {"notes": ["In the calculated order, spins are opposed in all of the Cr–Cr pairs at 2.85 Å. The real crystal's pattern can be another.", "It isn't an altermagnet, since a translation takes one spin's atoms to the other's, which makes the two spins' bands the same at every k-point. None of the orders that were searched is one."]}}